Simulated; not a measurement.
{"material": "amorphous SiO₂/largely crystalline HfO₂ with an oxide layer of Y, at 10.9×10¹⁴ cations/cm²", "family": "thinner and thicker dipole layers between amorphous silica and largely crystalline hafnia", "design": {"dopant": "Y", "codopant": null, "share": 50, "cations": 12}, "added_cations_1e14_per_cm2": {"Y": 10.88}, "method": "Learned potentials made this structure. NEP89 quenched the two films, and PET-MAD relaxed them, and then, with every mass set to 25 u, melted the middle of the stack at 5000 K, held it at 3200 K for 4.5 ps, cooled it to 1400 K in 9 ps and then to 100 K, and relaxed it. r²SCAN at 500 eV (PAW, Γ point, dipole correction) then relaxed it for up to 12 steps, towards 0.12 eV/Å. Atoms tagged 0 stayed where the potentials put them, and those tagged 2 moved as one body. The undoped stacks' and crystalline oxides' values were calculated beforehand in the DFT code, with the same PAW files. A threshold shift is the vacuum step of a blank, which is the same stack with a layer of HfO₂, less this stack's. The blank's layer has as many cations as this one. What HSE06 adds to the blank is taken from a blank with eight. No cell was tested for whether bonds still join the silica to the hafnia.", "check_against_measurements": "At this dose the method failed its check. With La, Al and Y, mean shifts from the blank were 0.37 V off, where predicting no shift gives 0.29, though the three came out in the measured order. From the stack with no layer, which wasn't the check's zero, they were 0.20 V off. The measured values were interpolated or scaled from other doses, and the other elements and quantities are unchecked at this one. Measured with Y alone, in other stacks: −0.14 V for 0.1 nm of its oxide, and −0.22 V for 0.7 nm (Zheng et al., IEEE Transactions on Electron Devices, 2022).", "limits": "There is no silicon channel, gate metal or fixed charge, and the layer was put at the interface by hand. The potentials have no explicit long-range electrostatics. PET-MAD's energies favour large dipoles more than r²SCAN's do, so it probably exaggerates differences between layers. The slab's free faces can set its gap. The melt's height is fixed by an assumed volume for each oxide, which the added thickness mostly repeats.", "note": "This is one small glass. Its step scatters from glass to glass by 0.6 to 1.2 V, depending on the layer, so only the mean of many is a prediction. A state's shares are as the DFT code divides it among the atoms, and another division would give other shares.", "zero_of_the_shifts": "The blank only adds HfO₂ to HfO₂, which should shift nothing, yet its vacuum step lies 0.41 ± 0.05 V from that of the stack with no layer, for an unknown cause. So the zero of these shifts is unsure by about that much, and those from the blank were mostly more negative than the measured ones.", "threshold_shift_of_all_cells_V": {"mean": -0.667, "standard_error": 0.079, "cells": 128, "mean_from_the_stack_with_no_layer": -0.257}, "r2SCAN": {"vacuum_step_hafnia_less_silica_eV": -1.361, "slab_gap_eV": 3.908, "highest_filled_state_shares": {"Si": 0.02, "O": 0.96, "Hf": 0.0, "Y": 0.01}, "lowest_empty_state_shares": {"Si": 0.0, "O": 0.39, "Hf": 0.61, "Y": 0.0}, "threshold_shift_V": -0.461, "largest_force_left_eV_per_angstrom": 0.114, "dopants": {"Y": {"effective_coordination_number": 5.37, "oxygen_bond_angstrom": 2.278, "share_of_its_oxygens_on_Si": 0.6, "share_of_its_oxygens_on_Hf": 0.36}}, "Si_O_Si_bridges": 37, "oxygens_on_one_Si": 22, "O_O_bonds": 0}, "structure_from_the_learned_potentials": {"cell_angstrom": [10.5, 10.5, 31.0], "elements": "Si Si Si O O O O O Si O O O O O O O O O Si O Si O O O Si O O O O O Si O Si O O Si Si O Si Si Si O O O Si O O O Si O O Si O Si Si O O O O O O O O Si O O O Si Si O Si Si Hf O O Hf Hf O Hf O O O O O O Hf O Hf O Hf Hf O O Hf Hf O O O O Hf O O Hf O O O O Hf Hf Hf O Hf O O O O O Hf O O O O O Hf O Hf Hf O Hf O O O Hf O Hf O O O O O Hf O O O O O Y O Y Y O O O O O O Y Y O O Y Y O Y O O O O Y O O Y Y Y", "tags": "101000110010010110110100101010110101100011110110011011010001100101011000122122212221121222221212122211121121112211112121112121221111222221211121111111111111111111111111111111", "positions_angstrom": [[5.244, 9.527, 10.98], [5.356, 6.507, 6.076], [5.503, 1.604, 9.408], [4.18, 5.397, 5.915], [1.628, 4.806, 5.843], [1.114, 8.47, 8.01], [4.873, 2.664, 10.465], [5.09, 6.996, 13.968], [8.049, 5.33, 6.287], [6.78, 2.412, 8.74], [9.239, 4.98, 14.03], [6.089, 2.103, 6.224], [2.906, 4.525, 8.139], [5.766, 3.569, 12.64], [0.042, 10.028, 6.211], [7.503, 1.252, 14.234], [5.809, 9.448, 12.481], [6.75, 5.894, 5.482], [3.295, 5.512, 9.372], [1.142, 3.826, 15.999], [1.043, 8.726, 6.418], [5.452, 8.205, 10.005], [2.514, 9.02, 5.858], [9.442, 9.755, 8.544], [0.666, 0.924, 9.779], [4.476, 9.098, 7.762], [3.643, 9.837, 11.009], [7.927, 3.803, 6.796], [1.907, 10.383, 13.027], [8.487, 1.21, 6.993], [9.765, 2.492, 11.807], [2.006, 1.352, 10.643], [0.017, 8.71, 9.167], [0.497, 3.605, 11.758], [3.513, 2.834, 6.202], [6.125, 3.235, 16.807], [8.894, 0.39, 13.951], [0.571, 7.324, 5.757], [4.574, 1.642, 6.575], [4.758, 7.742, 8.596], [4.438, 2.899, 12.04], [9.785, 1.518, 13.087], [5.959, 0.274, 10.164], [3.976, 1.415, 12.577], [0.358, 5.767, 6.196], [9.877, 1.632, 10.454], [0.713, 9.795, 10.165], [5.62, 6.753, 7.658], [9.351, 6.058, 8.722], [2.058, 5.31, 10.428], [8.784, 5.061, 9.833], [4.083, 9.208, 6.181], [4.737, 5.282, 10.029], [1.821, 4.615, 11.873], [9.804, 0.37, 7.415], [9.826, 7.351, 9.679], [4.896, 7.964, 5.456], [0.142, 5.61, 7.817], [4.504, 1.344, 8.18], [0.146, 7.897, 15.341], [3.147, 3.83, 12.295], [0.369, 1.413, 8.12], [4.37, 0.25, 5.757], [4.085, 7.225, 15.18], [9.456, 5.36, 5.461], [1.209, 5.729, 12.861], [3.315, 7.041, 8.762], [2.774, 0.434, 11.826], [9.35, 7.826, 16.331], [8.207, 6.273, 7.608], [3.06, 4.377, 6.516], [7.349, 2.369, 7.204], [6.396, 7.567, 20.204], [9.909, 5.126, 25.487], [6.412, 7.933, 25.543], [8.01, 10.095, 21.421], [1.162, 9.084, 25.112], [9.911, 10.376, 25.488], [8.159, 3.833, 25.116], [5.288, 4.491, 17.401], [1.161, 7.614, 23.721], [1.159, 5.09, 23.529], [2.909, 5.126, 25.483], [9.53, 6.417, 17.196], [8.054, 0.654, 19.679], [2.911, 1.25, 24.013], [6.656, 2.218, 17.985], [8.162, 9.083, 25.116], [6.407, 2.683, 25.544], [6.41, 1.247, 24.018], [1.16, 3.834, 25.111], [8.158, 2.362, 23.73], [4.625, 6.243, 19.875], [2.911, 6.5, 24.013], [8.032, 4.941, 21.341], [4.669, 10.339, 23.53], [9.931, 1.829, 17.929], [2.911, 7.936, 25.538], [4.666, 5.09, 23.531], [4.661, 3.834, 25.113], [1.424, 6.031, 19.678], [2.912, 6.297, 21.884], [1.331, 10.214, 21.381], [8.161, 7.613, 23.727], [0.93, 8.621, 20.246], [7.791, 5.956, 19.605], [8.159, 5.087, 23.533], [2.843, 7.591, 20.147], [1.25, 2.28, 17.104], [3.022, 2.341, 20.122], [4.663, 7.614, 23.725], [9.908, 1.248, 24.016], [2.967, 9.038, 21.67], [6.38, 3.741, 21.64], [8.344, 3.217, 20.266], [6.432, 6.247, 21.879], [8.16, 10.338, 23.533], [6.394, 2.298, 20.088], [6.41, 5.124, 25.49], [9.894, 0.647, 21.708], [2.816, 6.217, 15.487], [0.491, 3.357, 20.644], [1.159, 10.339, 23.529], [9.866, 1.909, 19.925], [9.914, 7.936, 25.539], [4.642, 10.171, 21.393], [4.664, 9.084, 25.114], [1.158, 2.363, 23.722], [1.232, 5.012, 21.391], [4.622, 1.01, 19.861], [6.432, 1.032, 21.804], [9.869, 5.924, 21.734], [6.412, 6.498, 24.017], [4.661, 2.364, 23.724], [9.91, 6.499, 24.015], [6.411, 10.374, 25.492], [2.912, 10.376, 25.482], [2.927, 3.78, 21.536], [2.908, 2.686, 25.537], [6.636, 7.991, 18.296], [4.675, 4.881, 21.379], [2.933, 1.051, 21.882], [9.911, 2.686, 25.541], [2.94, 7.628, 18.157], [2.151, 0.78, 16.286], [9.35, 8.939, 17.54], [7.53, 3.512, 14.072], [8.596, 9.472, 13.293], [8.196, 0.345, 17.236], [3.357, 5.486, 17.613], [7.442, 4.043, 16.198], [4.998, 6.94, 16.553], [3.617, 8.828, 15.342], [4.638, 8.81, 19.825], [6.3, 9.007, 21.692], [9.681, 0.266, 15.383], [9.883, 7.304, 19.302], [4.758, 8.906, 17.549], [6.195, 10.218, 16.385], [8.425, 8.4, 20.531], [7.054, 6.103, 17.178], [7.033, 7.836, 13.45], [1.352, 0.98, 19.797], [1.43, 9.741, 15.018], [4.749, 3.487, 19.851], [2.482, 3.203, 18.373], [7.462, 6.198, 12.062], [7.92, 7.581, 15.566], [9.522, 5.546, 11.996], [5.468, 2.5, 15.514], [8.432, 3.42, 11.878], [0.598, 5.631, 15.061], [6.657, 4.671, 10.732], [5.417, 0.53, 14.606]]}, "structure_after_r2SCAN": {"cell_angstrom": [10.5, 10.5, 31.0], "elements": "Si Si Si O O O O O Si O O O O O O O O O Si O Si O O O Si O O O O O Si O Si O O Si Si O Si Si Si O O O Si O O O Si O O Si O Si Si O O O O O O O O Si O O O Si Si O Si Si Hf O O Hf Hf O Hf O O O O O O Hf O Hf O Hf Hf O O Hf Hf O O O O Hf O O Hf O O O O Hf Hf Hf O Hf O O O O O Hf O O O O O Hf O Hf Hf O Hf O O O Hf O Hf O O O O O Hf O O O O O Y O Y Y O O O O O O Y Y O O Y Y O Y O O O O Y O O Y Y Y", "tags": "101000110010010110110100101010110101100011110110011011010001100101011000122122212221121222221212122211121121112211112121112121221111222221211121111111111111111111111111111111", "positions_angstrom": [[5.193, 9.554, 10.917], [5.356, 6.507, 6.076], [5.498, 1.613, 9.4], [4.18, 5.397, 5.915], [1.628, 4.806, 5.843], [1.114, 8.47, 8.01], [4.813, 2.667, 10.413], [4.944, 6.775, 13.723], [8.049, 5.33, 6.287], [6.78, 2.412, 8.74], [9.131, 4.873, 13.905], [6.089, 2.103, 6.224], [2.906, 4.525, 8.139], [5.738, 3.53, 12.569], [0.042, 10.028, 6.211], [7.452, 1.06, 14.235], [5.656, 9.474, 12.457], [6.75, 5.894, 5.482], [3.276, 5.515, 9.369], [0.85, 3.353, 15.502], [1.043, 8.726, 6.418], [5.457, 8.214, 9.998], [2.514, 9.02, 5.858], [9.442, 9.755, 8.544], [0.639, 0.917, 9.747], [4.476, 9.098, 7.762], [3.604, 9.883, 10.85], [7.927, 3.803, 6.796], [1.864, 10.331, 12.883], [8.487, 1.21, 6.993], [9.697, 2.481, 11.717], [1.969, 1.397, 10.58], [0.017, 8.71, 9.167], [0.442, 3.568, 11.681], [3.513, 2.834, 6.202], [6.032, 3.093, 16.553], [8.836, 0.256, 13.79], [0.571, 7.324, 5.757], [4.574, 1.642, 6.575], [4.758, 7.742, 8.596], [4.384, 2.907, 11.988], [9.628, 1.525, 13.017], [5.979, 0.293, 10.166], [3.916, 1.407, 12.49], [0.358, 5.767, 6.196], [9.816, 1.568, 10.408], [0.716, 9.794, 10.16], [5.62, 6.753, 7.658], [9.351, 6.058, 8.722], [2.023, 5.318, 10.4], [8.79, 5.038, 9.8], [4.083, 9.208, 6.181], [4.715, 5.284, 10.019], [1.756, 4.591, 11.822], [9.804, 0.37, 7.415], [9.819, 7.35, 9.67], [4.896, 7.964, 5.456], [0.142, 5.61, 7.817], [4.504, 1.344, 8.18], [0.026, 7.682, 15.106], [3.088, 3.818, 12.255], [0.369, 1.413, 8.12], [4.37, 0.25, 5.757], [3.929, 6.936, 14.941], [9.456, 5.36, 5.461], [1.12, 5.683, 12.813], [3.315, 7.041, 8.762], [2.728, 0.44, 11.717], [9.238, 7.629, 16.087], [8.207, 6.273, 7.608], [3.06, 4.377, 6.516], [7.349, 2.369, 7.204], [6.161, 7.411, 19.889], [9.665, 4.929, 25.141], [6.168, 7.736, 25.196], [7.776, 9.914, 21.088], [0.919, 8.887, 24.765], [9.667, 10.179, 25.142], [7.916, 3.637, 24.77], [5.224, 4.337, 17.179], [0.917, 7.417, 23.375], [0.915, 4.893, 23.183], [2.666, 4.93, 25.136], [9.395, 6.204, 16.933], [7.82, 0.457, 19.349], [2.667, 1.054, 23.666], [6.479, 2.009, 17.69], [7.919, 8.886, 24.77], [6.164, 2.487, 25.197], [6.166, 1.05, 23.672], [0.916, 3.637, 24.765], [7.914, 2.166, 23.383], [4.386, 6.05, 19.522], [2.668, 6.304, 23.667], [7.785, 4.758, 20.994], [4.425, 10.143, 23.184], [9.694, 1.618, 17.606], [2.668, 7.74, 25.192], [4.422, 4.894, 23.185], [4.417, 3.637, 24.767], [1.202, 5.839, 19.358], [2.681, 6.112, 21.544], [1.087, 10.05, 21.04], [7.918, 7.416, 23.381], [0.689, 8.438, 19.947], [7.546, 5.78, 19.27], [7.916, 4.89, 23.186], [2.588, 7.427, 19.832], [1.043, 1.973, 16.777], [2.772, 2.162, 19.758], [4.42, 7.418, 23.378], [9.665, 1.051, 23.669], [2.722, 8.875, 21.347], [6.13, 3.56, 21.292], [8.105, 3.033, 19.948], [6.184, 6.059, 21.538], [7.916, 10.141, 23.187], [6.15, 2.117, 19.758], [6.166, 4.927, 25.144], [9.656, 0.478, 21.377], [2.723, 5.862, 15.303], [0.258, 3.173, 20.278], [0.915, 10.143, 23.183], [9.614, 1.726, 19.577], [9.67, 7.739, 25.193], [4.396, 9.999, 21.05], [4.421, 8.887, 24.767], [0.915, 2.166, 23.376], [0.989, 4.81, 21.049], [4.379, 0.831, 19.51], [6.189, 0.854, 21.466], [9.625, 5.739, 21.377], [6.168, 6.301, 23.67], [4.418, 2.168, 23.377], [9.666, 6.302, 23.668], [6.167, 10.177, 25.146], [2.668, 10.18, 25.135], [2.682, 3.596, 21.179], [2.665, 2.49, 25.191], [6.439, 7.889, 18.013], [4.428, 4.695, 21.038], [2.69, 0.882, 21.532], [9.667, 2.489, 25.194], [2.707, 7.446, 17.856], [2.067, 0.445, 16.149], [9.196, 8.725, 17.303], [7.538, 3.323, 13.93], [8.508, 9.392, 13.041], [7.984, 0.103, 16.932], [3.292, 5.279, 17.456], [7.375, 3.892, 16.017], [4.853, 6.752, 16.317], [3.393, 8.504, 15.092], [4.391, 8.621, 19.519], [6.056, 8.842, 21.366], [9.668, 0.037, 15.177], [9.671, 7.098, 19.045], [4.508, 8.745, 17.235], [5.966, 10.012, 16.111], [8.196, 8.204, 20.253], [6.907, 5.963, 16.931], [6.868, 7.768, 13.302], [1.115, 0.79, 19.439], [1.348, 9.483, 14.791], [4.495, 3.312, 19.503], [2.232, 3.036, 18.002], [7.412, 6.212, 11.924], [7.793, 7.448, 15.338], [9.469, 5.566, 11.939], [5.376, 2.414, 15.241], [8.364, 3.397, 11.743], [0.478, 5.374, 14.98], [6.638, 4.651, 10.665], [5.293, 0.439, 14.364]]}, "run_times": ["melt and quench of 2 cells with the learned potential PET-MAD, 64 runs (174 atoms): 2,222 to 5,512 s each on 4 vCPUs (AMD EPYC, Intel Xeon).", "r²SCAN relaxation, 128 runs (174 atoms): 111 to 937 s each on 16 vCPUs (AMD EPYC, Intel Xeon).", "HSE06 single point, 4 runs (174 atoms): 446 to 554 s each on 16 vCPUs (AMD EPYC)."]}